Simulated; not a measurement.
{"formula": "Rb3CeU2S6", "space_group": "C2/m", "property": "magnetic ordering temperature, exchange couplings and magnons", "method": {"name": "r²SCAN linear response, with a classical Monte Carlo", "program": "The DFT code and UppASD 6.0.2", "known_error": "Our tests had too few crystals with such spins to give its error."}, "notes": ["These values belong to the calculated collinear order, which may well not be the real one, and another order would have others.", "Because of the f moments of Ce and U, none of the figures below is given as a value.", "The spins are turned slightly, with all the electrons free to relax, and the energy is mapped on E = −Σ J e·e over pairs of unit vectors, so a positive J favours parallel spins.", "The response is on a k-mesh of 60 points, with 252 empty bands and a smearing of 0.05 eV.", "The Curie–Weiss temperature is much rougher than an ordering temperature, and can have the wrong sign where couplings compete.", "The remaining notes are on the crystal's structure and ground state.", "r²SCAN leaves the 4f electron of trivalent Ce at the Fermi level, which can make an insulator a metal. A partly filled 4f shell has several states in r²SCAN, and a calculation can end in one that is up to 0.1 eV per atom above the lowest.", "A partly filled 5f shell has several states in r²SCAN, and a calculation can end in one that is up to 0.1 eV per atom above the lowest, with another gap and another ranking of the magnetic orders.", "The ground state's moments on uranium are the spins alone, without the orbital moments that spin–orbit coupling brings. The real moments on uranium, and their order, may be quite different, or they may vanish.", "r²SCAN puts the filled 5f levels of uranium too high and the empty ones too low, so the real gap may be much wider than r²SCAN's.", "With spin–orbit coupling a gap in r²SCAN+rVV10 is usually too narrow, so it needn't be nearer the real one than the gap without.", "r²SCAN+rVV10 can choose the wrong magnetic order, or give one to a crystal that really has none."], "caution": "Some of these results are doubtful; see the notes after them.", "structure": {"cell": {"a": 7.243, "b": 12.545, "c": 8.004, "beta": 107.56}, "sites": [["Rb", "2a", 0, 0, 0], ["Rb", "4g", 0, 0.335, 0], ["Ce", "2d", 0, 0.5, 0.5], ["U", "4h", 0, 0.1668, 0.5], ["S", "4i", 0.2277, 0, 0.6984], ["S", "8j", 0.2356, 0.3308, 0.6991]], "relaxed_in": "r²SCAN+rVV10", "starting_structure": "a calculated one from the Alexandria database"}, "values": {"curie_temperature_K": null}, "ground_state": {"method": "r²SCAN+rVV10", "program": "dft", "energy_above_hull_meV_per_atom": 0, "magnetic_order": "ferromagnetic", "kind_of_order_is_decided_in_this_method": false}, "notes_on_the_results": {"notes": ["In this calculation it is an insulator, with a gap of 0.16 eV. That is judged on a k-mesh, between whose points so narrow a gap may close. Its spins are Ce 1.12 and U 2.94 μB, with what they induce around them. Spin–orbit coupling is left out, and the functional describes the f moments of Ce and U badly, so what follows may be far from the truth.", "The chief couplings in meV, each with the first atom's number of such neighbours: Ce–U +4.1 (6 at 4.18 Å), +0.32 (6 at 8.36 Å); U–U +10.8 (3 at 4.18 Å), +0.01 (4 at 9.03 Å).", "All of one atom's couplings add up to: Ce +27.1, U +44.8 meV. The model fades them out between 7 and 14 Å, and each sum is of the faded ones, though the chief couplings are given whole.", "In the model this order is stable against every small turn, so no spiral, canting or other order lies lower.", "In a classical Monte Carlo (UppASD) it orders at 79 K, against 156 K in mean field. In one direction its order has next to no stiffness, since its layers or chains are hardly coupled or since couplings cancel, and a lone layer or chain of such spins never quite orders. So the Monte Carlo's figure is only an estimate: the temperature at which the order spreads across the finite sample that was simulated, or across one of its layers. Whether and where the real crystal orders would depend on its anisotropy and on quantum fluctuations, which are left out. The Curie–Weiss temperature is +150 K for these classical spins.", "Magnons, by UppASD's linear spin-wave theory without anisotropy: their band is 56 meV wide, and the stiffness D of ħω = Dq² is 42 meV Å², the geometric mean of three principal values that run from 3.1 to 160. That is an exchange stiffness A of 0.34 pJ/m.", "With the same couplings, quantum spins that all had one S would have mean-field and Curie–Weiss temperatures (S + 1)/S times as large as these classical ones. But the model's moments differ in size, and if the real spins do too, no such factor holds.", "The remaining notes are on the crystal's structure and ground state.", "The magnetic order is undecided, since an order that lay near or below parallel spins in rougher runs has no final run on this structure."]}, "run_times": {"this_property": ["r²SCAN single point (24 atoms, 24 k-points, spin-polarised, light settings): 28 s on 16 vCPUs (Intel Xeon).", "r²SCAN single point with exchange couplings (24 atoms, 60 k-points, spin-polarised): 48 min on 32 vCPUs (Intel Xeon).", "UppASD, classical Heisenberg Monte Carlo temperature scan with the model's ground state and spin waves (6 spins and 270 couplings per cell, supercells of some thousands of spins): 70 s on 16 vCPUs (Intel Xeon).", "Together these used 26 vCPU-hours."]}}